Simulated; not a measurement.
{"formula": "Sr2MgZn7", "space_group": "P-4m2", "property": "relaxed structure and formation energy", "method": {"name": "r²SCAN", "program": "dft", "known_error": "On alloys and other crystals with few anions or none in our tests, it missed measured formation enthalpies by 0.05 eV per atom and volumes by 1.5% on average. Its competing phases and elements may have used any of our builds. Put on one zero, their energies agreed within 0.13 meV per atom in nine of ten, but about one magnetic run in fifty ended in another state."}, "notes": ["A learned potential took the relaxation's first steps, and DFT finished it. No distortion of lower symmetry was looked for, except any that an order of spins or orbitals brings, so the crystal may be unstable against one.", "The hull is built from a list of measured and predicted phases of these elements, in the same method. Most of those were relaxed by a learned potential and then loosely by DFT, which in a few left the potential's cell as it was.", "The states at the Fermi level are averaged over about 0.1 eV.", "A label such as Zn1 counts that element's sites, in the structure's order.", "The formation energy is relative to fcc Sr (ferromagnetic in r²SCAN, unlike the real metal; the moments lower that metal by about 8 meV per Sr atom), hcp Mg and hcp Zn.", "Our list of phases has no other structure of this formula, so none was compared."], "structure": {"cell": {"a": 4.341, "c": 11.098}, "sites": [["Sr", "2g", 0, 0.5, 0.2626], ["Mg", "1a", 0, 0, 0], ["Zn", "1b", 0.5, 0.5, 0], ["Zn", "1c", 0.5, 0.5, 0.5], ["Zn", "1d", 0, 0, 0.5], ["Zn", "2g", 0, 0.5, 0.6224], ["Zn", "2g", 0, 0.5, 0.8538]], "relaxed_in": "r²SCAN", "before_relaxation": {"source": "a calculated one from the Alexandria database", "space_group": "P-4m2", "cell": {"a": 4.305, "c": 11.617}, "sites": [["Sr", "2g", 0, 0.5, 0.2585], ["Mg", "1a", 0, 0, 0], ["Zn", "1b", 0.5, 0.5, 0], ["Zn", "1c", 0.5, 0.5, 0.5], ["Zn", "1d", 0, 0, 0.5], ["Zn", "2g", 0, 0.5, 0.6308], ["Zn", "2g", 0, 0.5, 0.8548]]}}, "values": {"formation_energy_eV_per_atom": -0.216, "energy_above_hull_meV_per_atom": 21, "cohesive_energy_eV_per_atom": 1.78, "band_gap_eV": 0.0, "states_at_fermi_level_per_eV_per_atom": 0.51, "unenhanced_sommerfeld_coefficient_mJ_per_K2_per_mol_of_atoms": 1.2, "density_g_per_cm3": 5.22, "volume_Å3_per_atom": 20.91, "magnetic_order": "none", "dimensions_of_bonding": 3, "is_polar": false, "nearest_neighbours_Å": {"Zn–Zn": 2.56, "Mg–Zn": 2.71, "Sr–Zn": 3.32}, "neighbours": {"Sr": "14 Zn at 3.32 to 3.63 Å and 2 Mg at 3.63 Å", "Mg": "8 Zn (4 at 2.71 and 4 at 3.07 Å) and 4 Sr at 3.63 Å [distorted cuboctahedron]", "Zn1": "4 Zn at 2.71 Å, 4 Mg at 3.07 Å and 4 Sr at 3.63 Å [distorted cuboctahedron]", "Zn2 and Zn3": "8 Zn (4 at 2.56 and 4 at 3.07 Å) and 4 Sr at 3.41 Å [distorted cuboctahedron]", "Zn4": "5 Zn (4 at 2.56 and 1 at 2.57 Å) and 4 Sr at 3.32 Å", "Zn5": "3 Zn (1 at 2.57 and 2 at 2.71 Å), 2 Mg at 2.71 Å and 4 Sr at 3.33 Å"}, "lowest_mixture_of_other_formulas": [{"formula": "SrZn5", "space_group": "Pnma", "share_of_atoms": 0.7, "formation_energy_eV_per_atom": -0.26, "structure_is_from": "the Materials Project"}, {"formula": "SrMg2Zn", "space_group": "Cmcm", "share_of_atoms": 0.2, "formation_energy_eV_per_atom": -0.156, "structure_is_from": "Alexandria"}, {"formula": "SrZn2", "space_group": "Imma", "share_of_atoms": 0.1, "formation_energy_eV_per_atom": -0.246, "structure_is_from": "the Materials Project"}], "energy_above_that_mixture_meV_per_atom": 21}, "notes_on_the_results": {"notes": ["The relaxed crystal is itself among the listed phases, one from Alexandria.", "No lower state came from starting with parallel spins."]}, "run_times": {"relaxation_and_ground_state": ["The learned potential PET-MAD, first guess at the structure, which DFT may not use (10 atoms): 16 s on 4 vCPUs (AMD EPYC).", "r²SCAN single point, 5 runs (10 atoms): from 13 s (144 k-points, light settings) to 22 s (144 k-points, spin-polarised, light settings) on 4 vCPUs (AMD EPYC), summing to 88 s.", "r²SCAN relaxation, 2 runs (10 atoms): 13 s (196 k-points, 7 steps) and 15 s (384 k-points, 5 steps) on 16 vCPUs (AMD EPYC).", "r²SCAN single point with band energies (10 atoms, 256 k-points, bands at 121 k-points): 15 s on 16 vCPUs (AMD EPYC).", "Together these used 18 vCPU-minutes."]}}